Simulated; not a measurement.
{"series": "Responses to fields and strains: ZrO2 with 4 Ge on cation sites, in a cell of 32 formula units, stress-free", "what_changes": "the dopants' arrangement", "about": "These values are gathered from the members' own records, and the series may have further members that aren't given here. A pair of members is compared in the methods that have both. The methods disagree on it if two put it in opposite orders, each by more than any stated margin, and it's otherwise too close to tell if one is within that margin. Signs are counted likewise. A percentage is null where the mean size is within the margin. Agreement between methods doesn't show that they're right.", "quantities": [{"quantity": "the polar phase's mean static permittivity", "methods_and_checks": ["DFT, for one domain at 0 K, from structures that the learned potential PET-MAD proposed. Each functional has its own relaxations. Against measurements, the static permittivity of stress-free cells in r²SCAN+rVV10 had errors of −31 to +145% (8 values) in HfO2 and its alloys and −11 to +27% (6 values) in ZrO2 and its alloys."], "members": [{"member": "in quasi-random arrangement 1", "note": "No value in r²SCAN+rVV10. It relaxed to a structure nearer to the tetragonal phase."}, {"member": "in quasi-random arrangement 2", "note": "No value in r²SCAN+rVV10. It relaxed to a structure nearer to the tetragonal phase."}, {"member": "in quasi-random arrangement 3", "note": "No value in r²SCAN+rVV10. It relaxed to a structure nearer to the tetragonal phase."}, {"member": "clustered on neighbouring sites", "r²SCAN+rVV10": 27.1, "r²SCAN": 27.9, "PBEsol": 28.1, "LDA": 27.0, "HSE06": 26.8}, {"member": "filling adjacent cation planes in turn, normal to the polar phase's a axis", "r²SCAN+rVV10": 24.9, "r²SCAN": 25.7, "PBEsol": 26.2, "LDA": 24.8, "HSE06": 24.7}, {"member": "filling adjacent cation planes in turn, normal to the polar phase's b axis", "note": "No value in r²SCAN+rVV10. It relaxed to a structure nearer to the tetragonal phase."}, {"member": "filling adjacent cation planes in turn, normal to the polar phase's c axis", "note": "No value in r²SCAN+rVV10. It relaxed to a structure nearer to the tetragonal phase."}], "agreement": {"margin": 0.3, "all methods": {"on_each_member's_sign": {"agree": 2, "disagree": 0}, "on_each_pair's_order": {"agree": 1, "disagree": 0}}, "r²SCAN against r²SCAN+rVV10": {"on_each_member's_sign": {"agree": 2, "disagree": 0}, "on_each_pair's_order": {"agree": 1, "disagree": 0}, "mean_difference": 0.8, "mean_absolute_difference_as_percent_of_the_mean_size": 3.1, "mean_absolute_difference_in_changes_between_members_as_percent_of_their_mean_size": 0.0}, "PBEsol against r²SCAN+rVV10": {"on_each_member's_sign": {"agree": 2, "disagree": 0}, "on_each_pair's_order": {"agree": 1, "disagree": 0}, "mean_difference": 1.15, "mean_absolute_difference_as_percent_of_the_mean_size": 4.4, "mean_absolute_difference_in_changes_between_members_as_percent_of_their_mean_size": 13.6}, "LDA against r²SCAN+rVV10": {"on_each_member's_sign": {"agree": 2, "disagree": 0}, "on_each_pair's_order": {"agree": 1, "disagree": 0}, "mean_difference": -0.1, "mean_absolute_difference_as_percent_of_the_mean_size": 0.4, "mean_absolute_difference_in_changes_between_members_as_percent_of_their_mean_size": 0.0}, "HSE06 against r²SCAN+rVV10": {"on_each_member's_sign": {"agree": 2, "disagree": 0}, "on_each_pair's_order": {"agree": 1, "disagree": 0}, "mean_difference": -0.25, "mean_absolute_difference_as_percent_of_the_mean_size": 1.0, "mean_absolute_difference_in_changes_between_members_as_percent_of_their_mean_size": 4.5}}}, {"quantity": "the polar phase's e33, in C/m²", "methods_and_checks": ["DFT, for one domain at 0 K, from structures that the learned potential PET-MAD proposed. Each functional has its own relaxations. Signs are for an axis along the polarisation, as counted from the fluorite structure. This quantity wasn't checked against measurements in HfO2 or ZrO2."], "members": [{"member": "in quasi-random arrangement 1", "note": "No value in r²SCAN+rVV10. It relaxed to a structure nearer to the tetragonal phase."}, {"member": "in quasi-random arrangement 2", "note": "No value in r²SCAN+rVV10. It relaxed to a structure nearer to the tetragonal phase."}, {"member": "in quasi-random arrangement 3", "note": "No value in r²SCAN+rVV10. It relaxed to a structure nearer to the tetragonal phase."}, {"member": "clustered on neighbouring sites", "r²SCAN+rVV10": -1.99, "r²SCAN": -1.87, "PBEsol": -1.86, "LDA": -2.12, "HSE06": -1.88}, {"member": "filling adjacent cation planes in turn, normal to the polar phase's a axis", "r²SCAN+rVV10": -1.53, "r²SCAN": -1.32, "PBEsol": -1.46, "LDA": -1.78, "HSE06": -1.22}, {"member": "filling adjacent cation planes in turn, normal to the polar phase's b axis", "note": "No value in r²SCAN+rVV10. It relaxed to a structure nearer to the tetragonal phase."}, {"member": "filling adjacent cation planes in turn, normal to the polar phase's c axis", "note": "No value in r²SCAN+rVV10. It relaxed to a structure nearer to the tetragonal phase."}], "agreement": {"margin": 0.015, "all methods": {"on_each_member's_sign": {"agree": 2, "disagree": 0}, "on_each_pair's_order": {"agree": 1, "disagree": 0}}, "r²SCAN against r²SCAN+rVV10": {"on_each_member's_sign": {"agree": 2, "disagree": 0}, "on_each_pair's_order": {"agree": 1, "disagree": 0}, "mean_difference": 0.165, "mean_absolute_difference_as_percent_of_the_mean_size": 9.4, "mean_absolute_difference_in_changes_between_members_as_percent_of_their_mean_size": 19.6}, "PBEsol against r²SCAN+rVV10": {"on_each_member's_sign": {"agree": 2, "disagree": 0}, "on_each_pair's_order": {"agree": 1, "disagree": 0}, "mean_difference": 0.1, "mean_absolute_difference_as_percent_of_the_mean_size": 5.7, "mean_absolute_difference_in_changes_between_members_as_percent_of_their_mean_size": 13.0}, "LDA against r²SCAN+rVV10": {"on_each_member's_sign": {"agree": 2, "disagree": 0}, "on_each_pair's_order": {"agree": 1, "disagree": 0}, "mean_difference": -0.19, "mean_absolute_difference_as_percent_of_the_mean_size": 10.8, "mean_absolute_difference_in_changes_between_members_as_percent_of_their_mean_size": 26.1}, "HSE06 against r²SCAN+rVV10": {"on_each_member's_sign": {"agree": 2, "disagree": 0}, "on_each_pair's_order": {"agree": 1, "disagree": 0}, "mean_difference": 0.21, "mean_absolute_difference_as_percent_of_the_mean_size": 11.9, "mean_absolute_difference_in_changes_between_members_as_percent_of_their_mean_size": 43.5}}}, {"quantity": "the polar phase's d33 with its plane clamped, in pm/V", "methods_and_checks": ["DFT, for one domain at 0 K, from structures that the learned potential PET-MAD proposed. Each functional has its own relaxations. Signs are for an axis along the polarisation, as counted from the fluorite structure. This quantity wasn't checked against measurements in HfO2 or ZrO2."], "members": [{"member": "in quasi-random arrangement 1", "note": "No value in r²SCAN+rVV10. It relaxed to a structure nearer to the tetragonal phase."}, {"member": "in quasi-random arrangement 2", "note": "No value in r²SCAN+rVV10. It relaxed to a structure nearer to the tetragonal phase."}, {"member": "in quasi-random arrangement 3", "note": "No value in r²SCAN+rVV10. It relaxed to a structure nearer to the tetragonal phase."}, {"member": "clustered on neighbouring sites", "note": "Its own record lists a doubt. The polar phase's softest strain has a modulus of 48 GPa in r²SCAN+rVV10, 39 GPa in r²SCAN, 46 GPa in PBEsol, 53 GPa in LDA and 33 GPa in HSE06, so the constants d that involve it are uncertain.", "r²SCAN+rVV10": -5.28, "r²SCAN": -5.07, "PBEsol": -5.18, "LDA": -5.59, "HSE06": -5.16}, {"member": "filling adjacent cation planes in turn, normal to the polar phase's a axis", "r²SCAN+rVV10": -4.17, "r²SCAN": -3.59, "PBEsol": -4.16, "LDA": -4.9, "HSE06": -3.2}, {"member": "filling adjacent cation planes in turn, normal to the polar phase's b axis", "note": "No value in r²SCAN+rVV10. It relaxed to a structure nearer to the tetragonal phase."}, {"member": "filling adjacent cation planes in turn, normal to the polar phase's c axis", "note": "No value in r²SCAN+rVV10. It relaxed to a structure nearer to the tetragonal phase."}], "agreement": {"margin": 0.05, "all methods": {"on_each_member's_sign": {"agree": 2, "disagree": 0}, "on_each_pair's_order": {"agree": 1, "disagree": 0}}, "r²SCAN against r²SCAN+rVV10": {"on_each_member's_sign": {"agree": 2, "disagree": 0}, "on_each_pair's_order": {"agree": 1, "disagree": 0}, "mean_difference": 0.395, "mean_absolute_difference_as_percent_of_the_mean_size": 8.4, "mean_absolute_difference_in_changes_between_members_as_percent_of_their_mean_size": 33.3}, "PBEsol against r²SCAN+rVV10": {"on_each_member's_sign": {"agree": 2, "disagree": 0}, "on_each_pair's_order": {"agree": 1, "disagree": 0}, "mean_difference": 0.055, "mean_absolute_difference_as_percent_of_the_mean_size": 1.2, "mean_absolute_difference_in_changes_between_members_as_percent_of_their_mean_size": 8.1}, "LDA against r²SCAN+rVV10": {"on_each_member's_sign": {"agree": 2, "disagree": 0}, "on_each_pair's_order": {"agree": 1, "disagree": 0}, "mean_difference": -0.52, "mean_absolute_difference_as_percent_of_the_mean_size": 11.0, "mean_absolute_difference_in_changes_between_members_as_percent_of_their_mean_size": 37.8}, "HSE06 against r²SCAN+rVV10": {"on_each_member's_sign": {"agree": 2, "disagree": 0}, "on_each_pair's_order": {"agree": 1, "disagree": 0}, "mean_difference": 0.545, "mean_absolute_difference_as_percent_of_the_mean_size": 11.5, "mean_absolute_difference_in_changes_between_members_as_percent_of_their_mean_size": 76.6}}}, {"quantity": "the tetragonal phase's mean static permittivity", "methods_and_checks": ["DFT, for one domain at 0 K, from structures that the learned potential PET-MAD proposed. Each functional has its own relaxations. Against measurements, the static permittivity of stress-free cells in r²SCAN+rVV10 had errors of −31 to +145% (8 values) in HfO2 and its alloys and −11 to +27% (6 values) in ZrO2 and its alloys."], "members": [{"member": "in quasi-random arrangement 1", "note": "In every method the tetragonal cell has distorted with the cell's own period, and only 50 to 79% of the Hf and Zr that could have eight bonds keep them. That can halve its permittivity.", "r²SCAN+rVV10": 35.7, "r²SCAN": 39.0, "PBEsol": 37.4, "LDA": 35.2, "HSE06": 34.5}, {"member": "in quasi-random arrangement 2", "r²SCAN+rVV10": 37.1, "r²SCAN": 41.6, "PBEsol": 39.1, "LDA": 33.5, "HSE06": 41.6}, {"member": "in quasi-random arrangement 3", "note": "In r²SCAN+rVV10, r²SCAN, PBEsol and HSE06 the tetragonal cell has distorted with the cell's own period, and only 46 to 75% of the Hf and Zr that could have eight bonds keep them. That can halve its permittivity. In r²SCAN+rVV10 the tetragonal cell would deform if it were wholly free, so its permittivity is only that of a held cell. The other methods weren't tested for that.", "PBEsol": 39.7, "LDA": 35.7, "HSE06": 28.0}, {"member": "clustered on neighbouring sites", "r²SCAN+rVV10": 36.4, "r²SCAN": 39.2, "PBEsol": 39.4, "LDA": 34.3, "HSE06": 37.7}, {"member": "filling adjacent cation planes in turn, normal to the polar phase's a axis", "note": "In every method the tetragonal cell has distorted with the cell's own period, and only 79% of the Hf and Zr that could have eight bonds keep them. That can halve its permittivity.", "r²SCAN+rVV10": 34.9, "r²SCAN": 38.2, "PBEsol": 37.8, "LDA": 32.9, "HSE06": 38.0}, {"member": "filling adjacent cation planes in turn, normal to the polar phase's b axis", "r²SCAN+rVV10": 29.9, "r²SCAN": 32.3, "PBEsol": 31.3, "LDA": 28.7, "HSE06": 30.5}, {"member": "filling adjacent cation planes in turn, normal to the polar phase's c axis", "note": "In r²SCAN and HSE06 the tetragonal cell has distorted with the cell's own period, and only 71 to 79% of the Hf and Zr that could have eight bonds keep them. That can halve its permittivity. The other methods are in a less distorted form.", "r²SCAN+rVV10": 34.2, "r²SCAN": 36.6, "PBEsol": 35.2, "LDA": 29.9, "HSE06": 35.1}]}, {"quantity": "the monoclinic phase's mean static permittivity", "methods_and_checks": ["DFT, for one domain at 0 K, from structures that the learned potential PET-MAD proposed. Each functional has its own relaxations. Against measurements, the static permittivity of stress-free cells in r²SCAN+rVV10 had errors of −31 to +145% (8 values) in HfO2 and its alloys and −11 to +27% (6 values) in ZrO2 and its alloys."], "members": [{"member": "in quasi-random arrangement 1", "note": "In r²SCAN+rVV10, r²SCAN, LDA and HSE06 the monoclinic cell lies 29 to 37% of the way from the pure phase to the tetragonal phase, so its permittivity can be far from an undistorted one's.", "r²SCAN+rVV10": 20.6, "r²SCAN": 20.6, "PBEsol": 20.6, "LDA": 19.9, "HSE06": 20.0}, {"member": "in quasi-random arrangement 2", "note": "In r²SCAN+rVV10 the monoclinic cell lies 25% of the way from the pure phase to the polar phase, so its permittivity can be far from an undistorted one's.", "r²SCAN+rVV10": 20.1, "r²SCAN": 20.4, "PBEsol": 20.5, "LDA": 19.4, "HSE06": 19.5}, {"member": "in quasi-random arrangement 3", "note": "In r²SCAN+rVV10 the monoclinic cell lies 30% of the way from the pure phase to the tetragonal phase, so its permittivity can be far from an undistorted one's.", "r²SCAN+rVV10": 19.8, "r²SCAN": 19.8, "PBEsol": 20.4, "LDA": 19.9, "HSE06": 19.1}, {"member": "clustered on neighbouring sites", "note": "In r²SCAN+rVV10 and r²SCAN the monoclinic cell lies 25 to 26% of the way from the pure phase to the tetragonal phase, so its permittivity can be far from an undistorted one's.", "r²SCAN+rVV10": 20.4, "r²SCAN": 20.7, "PBEsol": 21.0, "LDA": 19.8, "HSE06": 19.9}, {"member": "filling adjacent cation planes in turn, normal to the polar phase's a axis", "r²SCAN+rVV10": 20.0, "r²SCAN": 20.4, "PBEsol": 20.9, "LDA": 19.8, "HSE06": 19.8}, {"member": "filling adjacent cation planes in turn, normal to the polar phase's b axis", "note": "In r²SCAN+rVV10 and r²SCAN the monoclinic cell lies 25 to 26% of the way from the pure phase to the polar phase, so its permittivity can be far from an undistorted one's.", "r²SCAN+rVV10": 19.2, "r²SCAN": 19.4, "PBEsol": 19.8, "LDA": 18.9, "HSE06": 18.6}, {"member": "filling adjacent cation planes in turn, normal to the polar phase's c axis", "note": "No value in r²SCAN+rVV10. It relaxed to a structure nearer to the tetragonal phase."}], "agreement": {"margin": 0.2, "all methods": {"on_each_member's_sign": {"agree": 6, "disagree": 0}, "on_each_pair's_order": {"agree": 6, "disagree": 2, "too_close_to_tell": 7}}, "r²SCAN against r²SCAN+rVV10": {"on_each_member's_sign": {"agree": 6, "disagree": 0}, "on_each_pair's_order": {"agree": 10, "disagree": 0, "too_close_to_tell": 5}, "mean_difference": 0.2, "mean_absolute_difference_as_percent_of_the_mean_size": 1.0, "mean_absolute_difference_in_changes_between_members_as_percent_of_their_mean_size": 33.7}, "PBEsol against r²SCAN+rVV10": {"on_each_member's_sign": {"agree": 6, "disagree": 0}, "on_each_pair's_order": {"agree": 7, "disagree": 1, "too_close_to_tell": 7}, "mean_difference": 0.517, "mean_absolute_difference_as_percent_of_the_mean_size": 2.6, "mean_absolute_difference_in_changes_between_members_as_percent_of_their_mean_size": 57.3}, "LDA against r²SCAN+rVV10": {"on_each_member's_sign": {"agree": 6, "disagree": 0}, "on_each_pair's_order": {"agree": 7, "disagree": 1, "too_close_to_tell": 7}, "mean_difference": -0.4, "mean_absolute_difference_as_percent_of_the_mean_size": 2.2, "mean_absolute_difference_in_changes_between_members_as_percent_of_their_mean_size": 65.2}, "HSE06 against r²SCAN+rVV10": {"on_each_member's_sign": {"agree": 6, "disagree": 0}, "on_each_pair's_order": {"agree": 10, "disagree": 0, "too_close_to_tell": 5}, "mean_difference": -0.533, "mean_absolute_difference_as_percent_of_the_mean_size": 2.7, "mean_absolute_difference_in_changes_between_members_as_percent_of_their_mean_size": 31.5}}}]}